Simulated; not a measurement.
{"formula": "La4NiCo3O12", "space_group": "P-1", "property": "effective masses", "method": {"name": "r²SCAN+U without spin–orbit coupling or phonons, as the bare bands' conductivity masses, averaged over each edge's carriers at 300 K", "program": "The DFT code and BoltzTraP2 26.3.1", "known_error": "We have no test on magnets, whose masses depend strongly on the functional and the U."}, "notes": ["A carrier's mass is the harmonic mean over directions.", "The distance to the next band is the least at one k-point, among the states within 0.1 eV of the edge.", "A density-of-states mass is that of one band with both spins which would hold as many carriers.", "The moments are held in their order, which a real crystal may have lost at 300 K. Another order, even of nearly the same energy, can halve or double a heavy mass.", "The calculated cell is nearly 2 copies of a smaller one. That folds the bands, so the next band can be the same one, brought from another wavevector.", "These masses can depend strongly on the U, and with the same U two codes differed by a quarter in one of our tests. Real carriers in such a crystal may hop as small polarons, which are left out.", "The remaining notes are on the crystal's structure and ground state.", "In our tests on oxides, the gap in r²SCAN with a U missed measured ones by 0.5 eV on average, and was about as often too wide as too narrow.", "r²SCAN+U can choose the wrong magnetic order, or give one to a crystal that really has none."], "caution": "Some of these results are doubtful; see the notes after them.", "structure": {"cell": {"a": 5.421, "b": 5.471, "c": 7.757, "alpha": 89.96, "beta": 90.13, "gamma": 90.68}, "sites": [["La", "2i", 0.0172, 0.5003, 0.249], ["La", "2i", 0.4788, 0.9928, 0.7513], ["Ni", "1a", 0, 0, 0], ["Co", "1b", 0, 0, 0.5], ["Co", "1e", 0.5, 0.5, 0], ["Co", "1h", 0.5, 0.5, 0.5], ["O", "2i", 0.0058, 0.0637, 0.744], ["O", "2i", 0.2215, 0.7318, 0.5363], ["O", "2i", 0.2376, 0.7204, 0.9659], ["O", "2i", 0.2765, 0.2294, 0.4677], ["O", "2i", 0.277, 0.2402, 0.0364], ["O", "2i", 0.4946, 0.5662, 0.2435]], "relaxed_in": "r²SCAN+U (U = 2.4 eV on Ni and 2.3 eV on Co)", "starting_structure": "a guess, made by putting other elements into another crystal's structure, and relaxing or resizing it with learned potentials"}, "values": {"electron_mass_mₑ": 1.7, "electron_masses_by_direction_mₑ": {"at 17° from c": 1.3, "at 26° from [110]": 1.4, "at 21° from [1−10]": 3.5}, "electron_density_of_states_mass_mₑ": 1.8, "effective_density_of_conduction_states_at_300_K_per_cm3": 6.2e+19, "distance_to_the_next_conduction_band_of_its_spin_eV": 0.2, "distance_to_the_conduction_bottom_of_the_other_spin_eV": 0.02, "hole_mass_mₑ": 0.72, "hole_masses_by_direction_mₑ": {"at 7° from [110]": 0.42, "at 5° from the normal to the ab plane": 0.65, "at 5° from [1−10]": 4.6}, "hole_density_of_states_mass_mₑ": 0.72, "effective_density_of_valence_states_at_300_K_per_cm3": 1.5e+19, "distance_to_the_next_valence_band_of_its_spin_eV": 0.09, "distance_to_the_valence_top_of_the_other_spin_eV": 0.42}, "ground_state": {"method": "r²SCAN+U", "program": "dft", "energy_above_hull_meV_per_atom": 2, "magnetic_order": "ferromagnetic", "kind_of_order_is_decided_in_this_method": false}, "notes_on_the_results": {"notes": ["The gap of these bands, 0.90 eV, is well under HSE06's, 1.64, but HSE06 can overstate the gaps of such compounds, so either may be the nearer."]}, "run_times": {"this_property": ["r²SCAN+U single point with band energies, 5 runs (20 atoms, 196 k-points, spin-polarised): from 52 s (bands at 122 k-points) to 94 s (bands at 320 k-points) on 16 vCPUs (AMD EPYC), summing to 6.1 min.", "BoltzTraP2, band interpolation and Boltzmann transport (20 atoms, 10 bands, 664 irreducible k-points): 12 s on 4 vCPUs (Intel Xeon).", "Together these used 98 vCPU-minutes."]}}